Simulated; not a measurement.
{"material": "Mo(110) on HfN(001) (rock salt structure)", "family": "metal films on conducting carbides and nitrides", "design": {"metal": "Mo(110)", "substrate": "HfN(001)"}, "interface": "Mo(110) on HfN(001) (rock salt structure)", "metal_structure": "bcc", "model": "A clean film on a clean face, at 0 K. It is strained to a common cell with at least six of its atoms to a layer, and never to a smaller one or a multiple of that, even where the two lattices match, so it usually meets the face at many different sites. The work of adhesion is the work to part them, or twice the metal's surface energy if that is less. The contact angle follows from it by the Young–Dupré equation.", "method": "r²SCAN+rVV10 with PAW at 450 eV, in the DFT code. The learned potential PET-MAD searched for the face's reconstruction and the film's placing, and DFT relaxed the lowest that it found, with the ceramic's lower half held and the film's outer layers rigid. There is no dipole correction. Each material's crystal and surface energy, and an insulator's band edges, were calculated once beforehand, and aren't among this design's timed runs.", "check_against_measurements": {"summary": "The work of adhesion was compared with published wetting, mostly read at second hand (Samsonov 1980, Xiao 1996, Nicholas 1998, Frage 2002, and others). Nearly all is of liquid drops, whose works were divided by 0.78, the median ratio of the liquids' measured tensions to the calculated surface energies. Only six pairs on these crystals were scored, too few for a verdict. Changes between Ag, Cu, Co and Ni on TiN were 0.89 J/m² off, against 1.68 for predicting none. The one change of substrate was 2.7 J/m² off, against a single doubtful angle for Co on ZrN, so the least change is supported only for a change of metal. On TiN and TiC, Ag, Cu, Co and Sn came out 0.5 to 1.2 J/m² too high. Pairs that reacted in the laboratory or were disputed were left out, though some are allowed here, such as Co on TiC. The angle was not scored, and the height is unchecked. Those six are all on the rock salt structure. Two that were found later, Cu on Mo₂C and Ag on Ti₂SnC, were missed by 0.1 and 0.2 J/m². The second was calculated to wet fully, so its value is just twice silver's surface energy. The other structures are unchecked, as are films of Sb, Bi and compounds.", "properties": {"work of adhesion": {"bar": "missed, with an error in a change of 1.30 J/m² where at most 0.45 was allowed, on 4 independent changes where 8 were needed", "least_change_taken_as_resolved": "1.5 J/m²"}}}, "work_of_adhesion_J_per_m2": 3.69, "work_to_part_J_per_m2": 3.69, "work_to_part_before_sides_relax_J_per_m2": 4.97, "work_to_part_by_PET_MAD_J_per_m2": 2.73, "contact_angle_degrees": 85, "metal_surface_energy_J_per_m2": 3.37, "ceramic_surface_energy_mean_of_both_faces_J_per_m2": 2.04, "first_layer_above_highest_ceramic_atom_angstrom": 2.32, "first_layer_to_nearest_ceramic_atom": {"Mo–N": {"least_angstrom": 2.34, "mean_angstrom": 2.95}, "Mo–Hf": {"least_angstrom": 2.66, "mean_angstrom": 2.83}}, "area_angstrom2": 91.7, "film_principal_strains": [0.0156, -0.0056], "angle_as_laid_between_film_shortest_in_plane_bond_and_face_shortest_repeat_degrees": 10.3, "k_mesh": [6, 2, 1], "structure_relaxed_by_PET_MAD": {"cell_angstrom": [[3.193, 3.193, 0.0], [-12.77, 15.963, 0.0], [0.0, 0.0, 27.159]], "elements": ["N", "N", "N", "N", "N", "N", "N", "N", "N", "Hf", "Hf", "Hf", "Hf", "Hf", "Hf", "Hf", "Hf", "Hf", "N", "N", "N", "N", "N", "N", "N", "N", "N", "Hf", "Hf", "Hf", "Hf", "Hf", "Hf", "Hf", "Hf", "Hf", "N", "N", "N", "N", "N", "N", "N", "N", "N", "Hf", "Hf", "Hf", "Hf", "Hf", "Hf", "Hf", "Hf", "Hf", "N", "N", "N", "N", "N", "N", "N", "N", "N", "Hf", "Hf", "Hf", "Hf", "Hf", "Hf", "Hf", "Hf", "Hf", "Mo", "Mo", "Mo", "Mo", "Mo", "Mo", "Mo", "Mo", "Mo", "Mo", "Mo", "Mo", "Mo", "Mo", "Mo", "Mo", "Mo", "Mo", "Mo", "Mo", "Mo", "Mo", "Mo", "Mo", "Mo", "Mo", "Mo", "Mo", "Mo", "Mo", "Mo", "Mo", "Mo", "Mo", "Mo", "Mo", "Mo", "Mo", "Mo", "Mo", "Mo", "Mo", "Mo", "Mo", "Mo", "Mo", "Mo", "Mo", "Mo", "Mo", "Mo", "Mo"], "positions_angstrom": [[-7.982, 14.366, 5.5], [-11.174, 14.366, 5.5], [-4.789, 11.174, 5.5], [-7.982, 11.174, 5.5], [-1.596, 7.981, 5.5], [-4.789, 7.981, 5.5], [-11.174, 17.559, 5.5], [1.596, 4.788, 5.5], [-1.596, 4.788, 5.5], [-9.578, 12.77, 5.663], [-9.578, 15.963, 5.663], [-6.385, 9.578, 5.663], [-6.385, 12.77, 5.663], [-3.192, 6.385, 5.663], [-3.192, 9.578, 5.663], [-9.578, 19.155, 5.663], [0.0, 3.192, 5.663], [0.0, 6.385, 5.663], [-9.578, 12.77, 7.816], [-9.578, 15.963, 7.816], [-6.385, 9.578, 7.816], [-6.385, 12.77, 7.816], [-3.193, 6.385, 7.816], [-3.193, 9.578, 7.816], [0.0, 0.0, 7.816], [0.0, 3.193, 7.816], [0.0, 6.385, 7.816], [-7.982, 14.367, 7.816], [-11.174, 14.367, 7.816], [-4.789, 11.174, 7.816], [-7.982, 11.174, 7.816], [-1.596, 7.982, 7.816], [-4.789, 7.982, 7.816], [1.596, 1.596, 7.816], [1.596, 4.789, 7.816], [-1.596, 4.789, 7.816], [-7.978, 14.366, 10.166], [-11.171, 14.367, 10.16], [-4.787, 11.176, 10.153], [-7.98, 11.177, 10.153], [-1.596, 7.984, 10.161], [-4.79, 7.986, 10.166], [1.599, 1.598, 10.166], [1.598, 4.791, 10.156], [-1.595, 4.792, 10.165], [-9.587, 12.78, 10.085], [-9.576, 15.961, 10.112], [-6.385, 9.578, 10.052], [-6.387, 12.773, 10.052], [-3.196, 6.389, 10.111], [-3.185, 9.571, 10.086], [0.012, -0.011, 10.081], [-0.001, 3.194, 10.058], [-0.013, 6.399, 10.08], [-9.564, 12.758, 12.274], [-9.576, 15.961, 12.242], [-6.391, 9.589, 12.308], [-6.375, 12.764, 12.307], [-3.194, 6.387, 12.241], [-3.205, 9.592, 12.274], [3.197, 3.193, 12.333], [0.002, 3.194, 12.311], [-0.0, 6.388, 12.334], [-7.943, 14.33, 12.517], [-11.167, 14.36, 12.699], [-4.802, 11.19, 12.46], [-7.967, 11.163, 12.461], [-1.605, 7.99, 12.696], [-4.829, 8.022, 12.517], [1.583, 1.612, 12.495], [1.597, 4.791, 12.448], [-1.583, 4.778, 12.498], [1.48, 11.305, 15.376], [-1.138, 10.727, 15.196], [-0.6, 13.38, 14.916], [-3.36, 12.945, 14.665], [-3.026, 15.805, 14.663], [-5.786, 15.374, 14.911], [-5.246, 18.029, 15.196], [-7.862, 17.453, 15.378], [-7.294, 20.077, 15.124], [-9.952, 19.54, 14.757], [-9.579, 22.356, 14.639], [-12.397, 21.986, 14.754], [0.911, 8.68, 15.123], [-0.556, 6.951, 17.273], [-0.106, 9.697, 17.354], [0.321, 12.46, 17.31], [-2.362, 11.95, 17.131], [-1.848, 14.628, 16.978], [-4.536, 14.124, 16.977], [-4.022, 16.802, 17.128], [-6.703, 16.291, 17.309], [-6.274, 19.057, 17.355], [-9.021, 18.611, 17.275], [-8.496, 21.277, 17.067], [-11.173, 20.761, 16.967], [-10.659, 23.438, 17.065], [1.474, 11.303, 19.436], [-1.227, 10.812, 19.436], [-0.736, 13.513, 19.436], [-3.438, 13.022, 19.436], [-2.946, 15.723, 19.436], [-5.648, 15.232, 19.436], [-5.157, 17.934, 19.436], [-7.858, 17.442, 19.436], [-7.367, 20.144, 19.436], [-10.068, 19.653, 19.436], [-9.577, 22.354, 19.436], [-12.279, 21.863, 19.436], [0.983, 8.601, 19.436], [-0.614, 7.005, 21.659], [-0.122, 9.706, 21.659], [0.369, 12.408, 21.659], [-2.333, 11.917, 21.659], [-1.841, 14.618, 21.659], [-4.543, 14.127, 21.659], [-4.052, 16.828, 21.659], [-6.753, 16.337, 21.659], [-6.262, 19.039, 21.659], [-8.963, 18.547, 21.659], [-8.472, 21.249, 21.659], [-11.174, 20.758, 21.659], [-10.682, 23.459, 21.659]]}, "structure_relaxed_by_DFT": {"cell_angstrom": [[3.193, 3.193, 0.0], [-12.77, 15.963, 0.0], [0.0, 0.0, 27.159]], "elements": ["N", "N", "N", "N", "N", "N", "N", "N", "N", "Hf", "Hf", "Hf", "Hf", "Hf", "Hf", "Hf", "Hf", "Hf", "N", "N", "N", "N", "N", "N", "N", "N", "N", "Hf", "Hf", "Hf", "Hf", "Hf", "Hf", "Hf", "Hf", "Hf", "N", "N", "N", "N", "N", "N", "N", "N", "N", "Hf", "Hf", "Hf", "Hf", "Hf", "Hf", "Hf", "Hf", "Hf", "N", "N", "N", "N", "N", "N", "N", "N", "N", "Hf", "Hf", "Hf", "Hf", "Hf", "Hf", "Hf", "Hf", "Hf", "Mo", "Mo", "Mo", "Mo", "Mo", "Mo", "Mo", "Mo", "Mo", "Mo", "Mo", "Mo", "Mo", "Mo", "Mo", "Mo", "Mo", "Mo", "Mo", "Mo", "Mo", "Mo", "Mo", "Mo", "Mo", "Mo", "Mo", "Mo", "Mo", "Mo", "Mo", "Mo", "Mo", "Mo", "Mo", "Mo", "Mo", "Mo", "Mo", "Mo", "Mo", "Mo", "Mo", "Mo", "Mo", "Mo", "Mo", "Mo", "Mo", "Mo", "Mo", "Mo"], "positions_angstrom": [[-7.982, 14.366, 5.5], [-11.174, 14.366, 5.5], [-4.789, 11.174, 5.5], [-7.982, 11.174, 5.5], [-1.596, 7.981, 5.5], [-4.789, 7.981, 5.5], [-11.174, 17.559, 5.5], [1.596, 4.788, 5.5], [-1.596, 4.788, 5.5], [-9.578, 12.77, 5.663], [-9.578, 15.963, 5.663], [-6.385, 9.578, 5.663], [-6.385, 12.77, 5.663], [-3.192, 6.385, 5.663], [-3.192, 9.578, 5.663], [-9.578, 19.155, 5.663], [0.0, 3.192, 5.663], [0.0, 6.385, 5.663], [-9.578, 12.77, 7.816], [-9.578, 15.963, 7.816], [-6.385, 9.578, 7.816], [-6.385, 12.77, 7.816], [-3.193, 6.385, 7.816], [-3.193, 9.578, 7.816], [0.0, 0.0, 7.816], [0.0, 3.193, 7.816], [0.0, 6.385, 7.816], [-7.982, 14.367, 7.816], [-11.174, 14.367, 7.816], [-4.789, 11.174, 7.816], [-7.982, 11.174, 7.816], [-1.596, 7.982, 7.816], [-4.789, 7.982, 7.816], [1.596, 1.596, 7.816], [1.596, 4.789, 7.816], [-1.596, 4.789, 7.816], [-7.982, 14.368, 10.139], [-11.173, 14.366, 10.136], [-4.788, 11.174, 10.14], [-7.982, 11.176, 10.14], [-1.597, 7.983, 10.137], [-4.788, 7.982, 10.139], [1.598, 1.596, 10.142], [1.597, 4.79, 10.141], [-1.597, 4.79, 10.142], [-9.587, 12.78, 10.084], [-9.575, 15.961, 10.099], [-6.38, 9.574, 10.076], [-6.389, 12.775, 10.076], [-3.195, 6.389, 10.099], [-3.183, 9.569, 10.083], [0.012, -0.011, 10.086], [0.001, 3.193, 10.079], [-0.011, 6.397, 10.086], [-9.564, 12.758, 12.224], [-9.58, 15.966, 12.198], [-6.393, 9.587, 12.291], [-6.376, 12.764, 12.291], [-3.189, 6.384, 12.198], [-3.205, 9.592, 12.223], [3.187, 3.2, 12.282], [0.001, 3.194, 12.29], [0.007, 6.381, 12.283], [-7.949, 14.336, 12.51], [-11.174, 14.367, 12.633], [-4.801, 11.189, 12.458], [-7.968, 11.162, 12.458], [-1.595, 7.982, 12.63], [-4.82, 8.014, 12.512], [1.581, 1.613, 12.478], [1.597, 4.79, 12.449], [-1.58, 4.774, 12.477], [1.466, 11.309, 15.288], [-1.168, 10.751, 15.155], [-0.625, 13.399, 14.919], [-3.368, 12.949, 14.662], [-3.02, 15.794, 14.661], [-5.764, 15.347, 14.915], [-5.22, 17.997, 15.151], [-7.855, 17.437, 15.29], [-7.301, 20.076, 15.069], [-9.962, 19.544, 14.765], [-9.579, 22.353, 14.627], [-12.389, 21.971, 14.761], [0.912, 8.671, 15.066], [-0.576, 6.967, 17.209], [-0.114, 9.697, 17.286], [0.336, 12.44, 17.246], [-2.355, 11.937, 17.124], [-1.849, 14.624, 17.008], [-4.539, 14.122, 17.007], [-4.033, 16.81, 17.123], [-6.723, 16.306, 17.245], [-6.274, 19.049, 17.287], [-9.004, 18.587, 17.21], [-8.488, 21.264, 17.066], [-11.176, 20.758, 16.983], [-10.67, 23.446, 17.065], [1.472, 11.304, 19.367], [-1.229, 10.812, 19.367], [-0.738, 13.514, 19.367], [-3.44, 13.023, 19.367], [-2.948, 15.724, 19.367], [-5.65, 15.233, 19.367], [-5.159, 17.934, 19.367], [-7.86, 17.443, 19.367], [-7.369, 20.145, 19.367], [-10.07, 19.653, 19.367], [-9.579, 22.355, 19.367], [-12.281, 21.864, 19.367], [0.981, 8.602, 19.367], [-0.615, 7.006, 21.59], [-0.124, 9.707, 21.59], [0.367, 12.409, 21.59], [-2.334, 11.917, 21.59], [-1.843, 14.619, 21.59], [-4.545, 14.128, 21.59], [-4.053, 16.829, 21.59], [-6.755, 16.338, 21.59], [-6.264, 19.039, 21.59], [-8.965, 18.548, 21.59], [-8.474, 21.25, 21.59], [-11.176, 20.758, 21.59], [-10.684, 23.46, 21.59]]}, "notes_on_the_results": {"warnings": ["The ceramic's highest atom, from which the height is taken, is one Hf that stands 0.24 Å higher than the top of the bare face. It needn't have risen alone."]}, "run_times": ["search of a film's placings with PET-MAD (124 atoms): 71 s on 16 vCPUs (Intel Xeon).", "r²SCAN+rVV10 relaxation of a slab, 5 runs (52 to 124 atoms): 110 to 1,689 s each on 16 vCPUs (AMD EPYC, Intel Xeon)."]}